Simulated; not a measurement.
{"formula": "C14H18N12O8Zn", "space_group": "P-1", "property": "orbital make-up of the electronic states", "method": {"name": "r²SCAN+rVV10, with Löwdin's projections of the states", "program": "our DFT code", "known_error": "In our tests on 61 crystals, our DFT code and VASP agreed within 0.05 eV on a centre and 1 point on a share nine times in ten, but another choice of orbitals often changes a share by 10 to 60% of itself, and typically moves a centre by 0.1 eV, or by 0.3 for an early metal's d and 0.7 for a metal's p."}, "notes": ["Our DFT code projects the states on free atoms' orbitals, made orthogonal by Löwdin's method, and our own script averages over energy, so counts and shares are approximate.", "A shell's centre is the mean energy of the middle 80% of its filled states, over all its element's atoms, and its marks are the means around their 10% and 90% points. Its count includes its share of the bonds, so a formally empty shell has one too.", "What a shell has below the lowest energy that is counted, as in the 2s bands of N, O and F, is left out, so its count can be short.", "In our tests against measurement (in arXiv:1505.05245 and arXiv:2007.11150), r²SCAN put the d states of Zn and Cd 1.6 to 3.2 eV too high.", "Energies are from the valence-band top, and states are counted down to −12 eV, or −17 for Zn 3d. A shell may have gaps between its marks, so its centre is a mean and needn't be a level. Weight in a distant band can pull a mark far out, and the centre too.", "The shares of the highest filled and the lowest empty state are means over any states that are degenerate with them. Those within 0.3 eV can differ, since a flatter band nearby can outweigh that state.", "The rest of the states lies in shells that aren't named, such as most elements' outer s, or in no orbital, as between the atoms. Most metals' empty p shells aren't projected on, so their neighbours' counts and shares take in part of that weight.", "The remaining notes are on the crystal's structure and ground state.", "The gap in r²SCAN+rVV10 is typically 20 to 30% too narrow, by our tests."], "values": {"filled_shells": {"Zn 3d": {"electrons_per_atom": 10.0, "centre_eV": -3.74, "lower_mark_eV": -5.0, "upper_mark_eV": -1.7}, "C 2p": {"electrons_per_atom": 2.5, "centre_eV": -5.45, "lower_mark_eV": -9.7, "upper_mark_eV": -1.3}, "O 2p": {"electrons_per_atom": 4.9, "centre_eV": -3.22, "lower_mark_eV": -7.2, "upper_mark_eV": -0.6}, "N 2p": {"electrons_per_atom": 3.2, "centre_eV": -4.23, "lower_mark_eV": -9.6, "upper_mark_eV": -1.1}, "H 1s": {"electrons_per_atom": 0.5, "centre_eV": -6.08, "lower_mark_eV": -8.8, "upper_mark_eV": -3.3}}, "shares_within_0.3_eV_of_the_valence_band_top_percent": {"O 2p": 42, "N 2p": 23, "Zn 3d": 13, "C 2p": 13, "H 1s": 3, "the rest": 8}, "shares_within_0.3_eV_of_the_conduction_band_bottom_percent": {"N 2p": 57, "C 2p": 38, "the rest": 4}, "shares_of_the_highest_filled_state_percent": {"O 2p": 42, "N 2p": 22, "C 2p": 17, "Zn 3d": 11, "H 1s": 2, "the rest": 6}, "shares_of_the_lowest_empty_state_percent": {"N 2p": 56, "C 2p": 40, "the rest": 3}}, "structure": {"cell": {"a": 7.352, "b": 8.437, "c": 8.569, "alpha": 74.46, "beta": 84.52, "gamma": 88.32}, "sites": [["Zn", "1a", 0, 0, 0], ["C", "2i", 0.0169, 0.8627, 0.3723], ["C", "2i", 0.0646, 0.7583, 0.5178], ["C", "2i", 0.1739, 0.6992, 0.2327], ["C", "2i", 0.2152, 0.5924, 0.3802], ["C", "2i", 0.3089, 0.4376, 0.3836], ["C", "2i", 0.3311, 0.8564, 0.842], ["C", "2i", 0.4692, 0.117, 0.2256], ["O", "2i", 0.0867, 0.1989, 0.0714], ["O", "2i", 0.2541, 0.7259, 0.842], ["O", "2i", 0.2628, 0.973, 0.8944], ["O", "2i", 0.3218, 0.3835, 0.8535], ["N", "2i", 0.0736, 0.8336, 0.2299], ["N", "2i", 0.1627, 0.6225, 0.5229], ["N", "2i", 0.3333, 0.376, 0.2553], ["N", "2i", 0.3679, 0.3333, 0.5184], ["N", "2i", 0.4072, 0.2319, 0.3181], ["N", "2i", 0.4312, 0.2036, 0.4748], ["H", "2i", 0.0705, 0.0311, 0.6314], ["H", "2i", -0.0274, 0.2559, 0.0949], ["H", "2i", 0.019, 0.7817, 0.6338], ["H", "2i", 0.1686, 0.2766, 0.987], ["H", "2i", 0.2203, 0.6739, 0.118], ["H", "2i", 0.3251, 0.3693, 0.7441], ["H", "2i", 0.384, 0.1326, 0.1253], ["H", "2i", 0.3101, 0.5014, 0.8407], ["H", "2i", 0.4538, -0.0065, 0.3064]], "relaxed_in": "r²SCAN+rVV10", "starting_structure": "a measured one from the Crystallography Open Database"}, "ground_state": {"method": "r²SCAN+rVV10", "program": "our DFT code", "energy_above_hull_meV_per_atom": 236, "magnetic_order": "none"}, "notes_on_the_results": {"notes": ["The remaining notes are on the crystal's structure and ground state.", "Its volume ends 8% smaller and its cell's c ends 6% shorter than in the measured structure from which it began. The calculation leaves out thermal and zero-point expansion."]}, "run_times": {"this_property": ["Our DFT code, r²SCAN+rVV10 single point with density of states (53 atoms, 36 k-points, 392-point k-mesh for the density of states): 95 s on 16 vCPUs (AMD EPYC)."]}}